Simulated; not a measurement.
{"formula": "La12MgIn3", "space_group": "P4/mmm", "property": "magnetic ground state among collinear orders", "method": {"name": "r²SCAN", "program": "dft", "known_error": "On metals with no moment on V to Ni or in an f shell in our tests, it told rightly whether a magnet has a net moment or is an antiferromagnet in 4 of 7, gave moments to 7 of 18 that have no magnetic order, and made weak magnets' moments several times too large. Its competing phases and elements may have used any of our builds. Put on one zero, their energies agreed within 0.13 meV per atom in nine of ten, but about one magnetic run in fifty ended in another state."}, "notes": ["The moments are spins alone, and a site's is that within a sphere whose radius is about 0.4 of its atom's shortest bond.", "A label such as La1 counts that element's sites, in the structure's order.", "The polarisation is averaged over about 0.1 eV."], "caution": "Some of these results are doubtful; see the notes after them.", "structure": {"cell": {"a": 5.106, "c": 20.274}, "sites": [["La", "1a", 0, 0, 0], ["La", "1b", 0, 0, 0.5], ["La", "2g", 0, 0, 0.2486], ["La", "4i", 0, 0.5, 0.1271], ["La", "4i", 0, 0.5, 0.3755], ["Mg", "1c", 0.5, 0.5, 0], ["In", "1d", 0.5, 0.5, 0.5], ["In", "2h", 0.5, 0.5, 0.2511]], "relaxed_in": "r²SCAN", "starting_structure": "a calculated one from the Alexandria database"}, "values": {"magnetic_order": "ferrimagnetic", "kind_of_order_is_decided_in_this_method": false, "net_moment_μB_per_formula_unit": 0.45, "magnetisation_T": 0.01, "site_moments_μB": {"La1": 0.2, "La2": 0.22, "La3": -0.16, "La5": 0.03}, "spin_polarisation_at_fermi_level_percent": 6, "list_of_orders": [{"order": "spins opposed in all of the La1–La3 pairs at 5.04 Å and none of the La2–La3 pairs at 5.10 Å", "energy_meV_per_magnetic_atom": -0.9}, {"order": "parallel spins on La1 and La2 with La3 opposed (0.2 μB on only 1/4 of the La)", "energy_meV_per_magnetic_atom": 0}, {"order": "spins opposed in all of the La2–La3 pairs at 5.10 Å (0.2 μB on only 1/8 of the La)", "energy_meV_per_magnetic_atom": 1.4}]}, "ground_state": {"method": "r²SCAN", "program": "dft", "energy_above_hull_meV_per_atom": 16}, "notes_on_the_results": {"notes": ["By their coarse meshes of k-points, the list's energies can be several meV off.", "The magnetic order is undecided, since the lowest states are too close to rank with confidence. One of them has a net moment of 1.4 μB per formula unit, and the values are for another. Spins are opposed in all of the La1–La3 pairs at 5.04 Å and in all of the La2–La3 pairs at 5.10 Å. DFT often gives a metal weak moments that the real one lacks, so this one's may not be real.", "This is the lowest state found from 12 collinear starts. The list's distances and energies, per magnetic atom, are from rougher runs with fewer k-points, on the structure relaxed from parallel spins. The order that ends lowest has all of La1–La3 at 5.04 Å and all of La2–La3 at 5.10 Å opposed. With the two compared states relaxed and with the full k-points, none of them lies lower. The list leaves out the state without moments, which lies at +5.3. The atoms that count as magnetic here are 1/3 of the La."]}}